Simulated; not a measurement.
{"formula": "YAuGe", "space_group": "P6_3mc", "property": "electric field gradients and quadrupole couplings", "method": {"name": "r²SCAN", "program": "dft", "known_error": "These runs use's own PAW data, which differ from the ground state's."}, "notes": ["The gradients are for atoms at rest. Vzz is the tensor's principal value of largest size. A coupling is the size of eQVzz/h, for the isotope's tabulated quadrupole moment Q (Stone, IAEA, INDC(NDS)-0833, 2021).", "Spin–orbit coupling is left out, which can move the gradients at and beside Au. In our tests it moved some heavy elements' by next to nothing, and Bi's in Bi₂Se₃ by over half."], "caution": "Some of these results are doubtful; see the notes after them.", "structure": {"cell": {"a": 4.422, "c": 7.414}, "sites": [["Y", "2a", 0, 0, 0], ["Au", "2b", "1/3", "2/3", 0.2163], ["Ge", "2b", "1/3", "2/3", 0.7914]], "relaxed_in": "r²SCAN", "starting_structure": "a measured one from the Crystallography Open Database"}, "values": {"sites": {"Y": {"Vzz_1e21_V_per_m2": 0.17, "asymmetry": 0.0}, "Au": {"Vzz_1e21_V_per_m2": 21.6, "asymmetry": 0.0, "Vzz_axis": "along c", "isotope": "197Au", "quadrupole_coupling_size_MHz": 286, "highest_NQR_line_MHz": 143}, "Ge": {"Vzz_1e21_V_per_m2": 3.4, "asymmetry": 0.0, "isotope": "73Ge", "quadrupole_coupling_size_MHz": 16.1, "highest_NQR_line_MHz": 2.69}}}, "ground_state": {"method": "r²SCAN", "program": "dft", "energy_above_hull_meV_per_atom": 0, "magnetic_order": "none"}, "notes_on_the_results": {"notes": ["By Löwdin's projections in the DFT code, Au's d orbitals hold 9.56 electrons, and dxy + dx²−y² − (dxz + dyz)/2 − dz² is −0.07, with z along the axis of Vzz. These counts move charge from anions to cations, so they compare only between sites with like neighbours, and to about 0.03 electron. A positive imbalance makes Vzz more positive, but uneven p orbitals, which aren't counted, often outweigh it.", "The gradient at Au is less sure than the known error says. Those of linear gold(I) were 11 to 38% too small, and those of square-planar gold(III) up to 1.9 mm/s off, most of all where the measured one is near zero.", "At Y and Ge, a coarser mesh of k-points may change the gradient by up to a quarter, or by 0.04 × 10²¹ V/m² where it is small.", "The remaining notes are on the crystal's structure and ground state.", "Learned potentials relaxed some other structures of this formula and put them higher, and DFT didn't calculate them, so one may still be lower."]}, "run_times": {"this_property": ["r²SCAN single point with electric field gradients (6 atoms, 3,971 k-points): 40 s on 4 vCPUs (Intel Xeon).", "r²SCAN single point with electric field gradients on a coarser k-mesh as a check (6 atoms, 2,025 k-points): 57 s on 4 vCPUs (Intel Xeon).", "r²SCAN single point (6 atoms, 847 k-points): 8 s on 4 vCPUs (AMD EPYC).", "Together these used 7.0 vCPU-minutes."]}}